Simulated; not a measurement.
{"formula": "ZnGa5Al6", "space_group": "C2/m", "property": "orbital make-up of the electronic states", "method": {"name": "r²SCAN, with Löwdin's projections of the states", "program": "our DFT code", "known_error": "In our tests on 61 crystals, our DFT code and VASP agreed within 0.05 eV on a centre and 1 point on a share nine times in ten, but another choice of orbitals often changes a share by 10 to 60% of itself, and typically moves a centre by 0.1 eV, or by 0.3 for an early metal's d and 0.7 for a metal's p."}, "notes": ["Our DFT code projects the states on free atoms' orbitals, made orthogonal by Löwdin's method, and our own script averages over energy, so counts and shares are approximate.", "A shell's centre is the mean energy of the middle 80% of its filled states, over all its element's atoms, and its marks are the means around their 10% and 90% points. Its count includes its share of the bonds, so a formally empty shell has one too.", "In our tests against measurement (in arXiv:1505.05245 and arXiv:2007.11150), r²SCAN put the d states of Zn and Cd 1.6 to 3.2 eV too high.", "Energies are from the Fermi level, and states are counted down to −17 eV. A shell may have gaps between its marks, so its centre is a mean and needn't be a level. Weight in a distant band can pull a mark far out, and the centre too.", "Densities of states are of both spins, and are converged to about 5%, except beside narrow peaks and in dips. Those at the Fermi level are averaged over about 0.1 eV, so beside a steep edge they take in its tail.", "The rest of the states lies in shells that aren't named, such as most elements' outer s, or in no orbital, as between the atoms. Most metals' empty p shells aren't projected on, so their neighbours' counts and shares take in part of that weight."], "structure": {"cell": {"a": 9.367, "b": 8.636, "c": 4.92, "beta": 100.51}, "sites": [["Zn", "2a", 0, 0, 0], ["Ga", "2d", 0, 0.5, 0.5], ["Ga", "4g", 0, 0.3296, 0], ["Ga", "4h", 0, 0.1632, 0.5], ["Al", "4i", 0.2501, 0, 0.7549], ["Al", "8j", 0.2485, 0.1653, 0.2513]], "relaxed_in": "r²SCAN", "starting_structure": "a calculated one from the Alexandria database"}, "values": {"filled_shells": {"Zn 3d": {"electrons_per_atom": 9.9, "centre_eV": -7.96, "lower_mark_eV": -8.2, "upper_mark_eV": -7.4}, "Ga 4s": {"electrons_per_atom": 1.2, "centre_eV": -5.68, "lower_mark_eV": -10.6, "upper_mark_eV": -1.1}, "Ga 4p": {"electrons_per_atom": 2.1, "centre_eV": -4.54, "lower_mark_eV": -9.4, "upper_mark_eV": -0.8}, "Al 3p": {"electrons_per_atom": 2.0, "centre_eV": -4.8, "lower_mark_eV": -9.6, "upper_mark_eV": -1.0}}, "states_at_the_fermi_level_per_eV_per_atom": 0.36, "mean_states_per_eV_per_atom_in_ranges_from_the_fermi_level": {"−1.5 to 0 eV": 0.34, "−0.3 to 0 eV": 0.34, "0 to 0.3 eV": 0.36, "0 to 1.5 eV": 0.38}, "shares_at_the_fermi_level_percent": {"Al 3p": 31, "Ga 4p": 27, "Ga 4s": 14, "the rest": 27}, "states_at_the_fermi_level_per_eV_per_atom_of_its_element": {"Zn 3d": 0.016, "Ga 4s": 0.12, "Ga 4p": 0.23, "Al 3p": 0.22}}, "ground_state": {"method": "r²SCAN", "program": "our DFT code", "energy_above_hull_meV_per_atom": 82, "magnetic_order": "none"}, "notes_on_the_results": {"notes": ["Within 1.5 eV of the Fermi level the density of states, per eV and atom and averaged over about 0.1 eV, is highest (0.40) at +0.90 eV. Within 1.5 eV of the Fermi level it is lowest (0.29) at the lower end of that range."]}, "run_times": {"this_property": ["Our DFT code, r²SCAN single point with density of states (12 atoms, 288 k-points, 1,694-point k-mesh for the density of states): 38 s on 16 vCPUs (AMD EPYC)."]}}